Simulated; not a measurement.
{"formula": "V2Cl3F", "space_group": "C2/m", "property": "band gap", "method": {"name": "HSE06, without phonons or spin–orbit coupling", "program": "dft", "known_error": "In our tests on 44 magnetic insulators of 3d metals, HSE06 missed the measured gap, mostly an edge of absorption, by 0.7 eV on average, and was usually too wide."}, "notes": ["HSE06's band edges were sought on its k-mesh, at points where the ground state's bands lie at or near their edges, and where its own levels pointed to a narrower gap. So a place that symmetry doesn't fix is usually taken from those bands, and is only rough.", "Excitations within a partly filled d shell can absorb light far below this gap.", "Coordinates of k are in the reciprocal axes of the conventional cell.", "The remaining notes are on the crystal's structure and ground state.", "A non-collinear magnetic order, of which none was calculated, may be lower.", "r²SCAN+U+rVV10 can choose the wrong magnetic order, or give one to a crystal that really has none."], "values": {"band_gap_eV": 4.24, "gap_type": "indirect", "valence_top_at": "zone-boundary point k = (0.5, 0.5, −0.5)", "conduction_bottom_at": "near k = (0.99, 0.21, −0.53)", "least_direct_gap_eV": 4.27, "least_direct_gap_at": "Γ", "sizes_of_the_largest_moments_within_atomic_spheres_μB": {"V": 2.27}}, "structure": {"cell": {"a": 15.63, "b": 3.519, "c": 11.586, "beta": 127.32}, "sites": [["V", "4i", 0.2303, 0, 0.1116], ["V", "4i", 0.2685, 0, 0.6419], ["Cl", "4i", 0.1097, 0, 0.1838], ["Cl", "4i", 0.3594, 0, 0.524], ["Cl", "4i", 0.3714, 0, 0.0776], ["F", "4i", 0.2043, 0, 0.7553]], "relaxed_in": "r²SCAN+U+rVV10 (U = 1 eV on V)", "starting_structure": "a calculated one from the Alexandria database"}, "ground_state": {"method": "r²SCAN+U+rVV10", "program": "dft", "energy_above_hull_meV_per_atom": 52, "band_gap_eV": 3.13, "magnetic_order": "antiferromagnetic"}, "run_times": {"this_property": ["HSE06 single point with band energies (12 atoms, 24 k-points, bands at 3 k-points, spin-polarised): 41 s on 16 vCPUs (Intel Xeon)."]}}